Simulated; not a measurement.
{"property": "adsorption energy", "adsorbate": "SnCl4", "adsorbate_name": "tin tetrachloride", "adsorbate_formula": "Cl4Sn", "surface": "bare CoSi₂(111), ending in a Si–Co–Si trilayer", "series": ["Adsorption of the compounds MCl4 on bare CoSi₂(111), ending in a Si–Co–Si trilayer, changing the central atom M", "Adsorption of SnCl4 on bare silicides and aluminides, changing the compound"], "definition": "The energy of the slab with one adsorbate, less those of the relaxed clean slab and the free adsorbate, so that a negative one means binding. It has no zero-point, thermal or spin–orbit term.", "method": "Plane-wave PAW DFT, with a dipole correction and Gaussian smearing of 0.2 eV, extrapolated to none. r²SCAN+rVV10 relaxed the slabs at a cutoff of 570 eV with a shifted 3×3 mesh. rev-vdW-DF2 and vdW-DF2 each relaxed the lowest structure and its references again, with no search of its own (so a looser form may be lower in it) and with the slab scaled to its own lattice, at 510 eV (570 for vdW-DF2). The free adsorbate is in a box, at Γ with 0.01 eV of smearing. The DFT code's cutoffs are the middle of a smooth edge, and its single points have its search for lower electronic states. The slab's runs have no spin.", "slab": "The slab was cut from the bulk crystal, with 3 Si–Co–Si trilayers. The lowest is held at the bulk's places. Its cell has 54 Si and 27 Co, and one adsorbate on one side, which is 0.91 per nm².", "search": "The learned potential PET-MAD with D3 and another learned potential proposed poses from 208 starts and 48 further moves. DFT took a few steps in 17 trials, and went on to relax 3. The search was for the whole molecule, and didn't look for its reactions, whose products may lie much lower. Starts were put in contact, so a barrier may lie between the gas and a structure here.", "known_errors": "This sort of face wasn't checked against measurements. On others r²SCAN+rVV10 mostly bound small adsorbates too strongly, with mean errors of 23% for atoms, radicals and CO on bare metals, 31% for other molecules there and 41% on bare conducting compounds. Against the RPA on its own structures, on Cu, Ru, Mo and TiN, r²SCAN+rVV10 bound molecules more strongly by 0.42 eV on average (44%, in 38 cases), and atoms and radicals by 0.45 eV (12%, in 17). rev-vdW-DF2 did so by 21% and 13%. In 70 random cases, two searches that were at least as thorough as this one differed by over 0.05 eV in five (by up to 1.2 eV, or about 50%), and in a sixth only one of them found a minimum with the molecule whole. So a lower structure is missed in a few per cent or more. In 25 cases, 1.3 to 2 times the area moved the energy by 0.02 eV on average (1%), and 0.19 at most. On ten metallic faces two more held layers moved CO's and O's energies by 0.06 eV on average (2%), and by 0.13 at most.", "doubts": ["Some of these results are doubtful; see the notes after them."], "adsorption_energy_eV": {"r²SCAN+rVV10": -1.84, "rev-vdW-DF2": null, "vdW-DF2": null}, "why_null": {"rev-vdW-DF2": "It didn't keep this form in that functional. It is split into Cl2Sn (bonded to the surface's Si) and 2 × Cl (bonded to the surface's Co and Si). Within the adsorbate 2 Sn–Cl bonds opened.", "vdW-DF2": "It didn't keep this form in that functional. It is split into Cl2Sn (bonded to the surface's Si) and 2 × Cl (bonded to the surface's Si). Within the adsorbate 2 Sn–Cl bonds opened."}, "lower_product_from_another_start": {"about": "So in r²SCAN+rVV10 the whole adsorbate is at best metastable. The barrier to this wasn't calculated and may be high, and other products may lie lower.", "binding": "It is split into Cl2Sn (bonded to the surface's Co and Si) and 2 × Cl (bonded to the surface's Co and Si). Within the adsorbate 2 Sn–Cl bonds opened.", "energy_from_the_same_zero_eV": {"r²SCAN+rVV10": -3.29, "rev-vdW-DF2": -3.09, "vdW-DF2": null}, "why_null": {"vdW-DF2": "It didn't keep this form in that functional. It is split into ClSn (bonded to the surface's Co and Si) and 3 × Cl (bonded to the surface's Si). Within the adsorbate 3 Sn–Cl bonds opened."}}, "in_r²SCAN+rVV10": {"geometry": {"about": "A bond here is a distance within 0.4 Å of the sum of two covalent radii, or 0.3 Å with H.", "binding": "2 of its Cl are each bonded to 1 Co and 1 Si of the surface; its Sn is bonded to 1 Si of the surface.", "bonds_to_the_surface": {"adsorbate Cl (which had bonds to 1 Sn) to surface Si": {"ang": [2.26, 2.27], "bond_index_ICOBI": [0.53, 0.52]}, "adsorbate Sn (which had bonds to 4 Cl) to surface Si": {"ang": [2.63], "bond_index_ICOBI": [0.64]}, "adsorbate Cl (which had bonds to 1 Sn) to surface Co": {"ang": [2.46, 2.47], "bond_index_ICOBI": [0.16, 0.16]}}, "height_of_its_lowest_Cl_over_the_outermost_Si_ang": 1.79, "its_most_changed_bonds_free_and_adsorbed_ang": {"Sn–Cl": [[2.295, 2.881], [2.295, 2.872], [2.295, 2.349], [2.295, 2.337]]}, "largest_move_in_the_slab_but_for_H_ang": {"Si": 0.15}, "shortest_distance_to_its_periodic_images_ang": 5.78}, "parts_of_the_energy_eV": {"straining_the_slab": 0.36, "straining_the_adsorbate": 3.11, "between_its_periodic_images_without_the_slab": -0.01, "joining_the_two_in_those_shapes": -5.3}, "rVV10's_term_within_the_whole_eV": -0.55, "bader_charges_e": {"net_on_the_adsorbate's_atoms": -1.09, "at_its_closest_bonds_before_and_after": {"adsorbate Sn (which had bonds to 4 Cl)": [2.08, 1.35], "surface Si": [0.41, 0.81], "adsorbate Cl (which had bonds to 1 Sn)": [-0.52, -0.67], "surface Co": [-1.02, -0.76]}}, "dipole_of_the_free_adsorbate_debye": 0.0, "work_function_clean_and_covered_eV": [5.33, 5.55], "d_band_centre_of_the_clean_site_from_the_fermi_level_eV": {"Co": -1.28}, "vibrations": {"about": "Harmonic and unscaled. The slab is fixed but for atoms bonded to the adsorbate (unless 6.5 or more times as heavy as their partner), so some modes are partly the slab's. The zero-point change is with all of it fixed. The adsorbed list has only modes with over 12% of their kinetic energy on the adsorbate, so it may lack the Si–Cl and Si–Sn stretching against the surface, in which mostly the slab's lighter atom moves. Modes against the surface are rough, and those under 100 cm⁻¹ aren't listed.", "free_per_cm": [398, 396, 396, 359, 123, 122, 122], "adsorbed_per_cm": [376, 355, 348, 305, 211, 194, 191, 188, 157, 152, 137, 114, 113, 107, 106], "change_of_zero_point_energy_on_adsorption_eV": -0.01}, "structure": {"about": "In Å, from the slab's nearest atom, with z along the outward normal.", "cell_ang": [[11.259, 0.0, 0.0], [-5.629, 9.75, 0.0], [0.0, 0.0, 29.0]], "adsorbate": ["Sn -2.17 3.21 2.53", "Cl -0.81 4.00 4.26", "Cl -1.23 0.58 1.81", "Cl -3.97 2.17 3.63", "Cl -3.97 5.33 1.81"], "nearest_atoms_of_the_slab": ["Si 0.00 0.00 0.00", "Si -3.86 6.69 0.00", "Co -2.00 1.10 -0.47", "Co -3.90 4.40 -0.47", "Si -1.95 3.33 -0.09", "Si -3.97 0.00 0.03", "Si -5.84 3.24 0.03", "Si -5.74 5.48 -1.39", "Si -1.98 -1.03 -1.39", "Si -0.10 2.19 -1.37", "Si -2.01 5.50 -1.37", "Co -0.09 -2.10 -0.68"]}}, "orbital_levels_from_the_vacuum_eV": {"about": "An empty level within 1.2 eV of the vacuum is left out.", "r²SCAN+rVV10": {"free_adsorbate": {"highest_filled": -8.68, "lowest_empty": -3.93}}}, "notes_on_the_results": {"doubts": ["It counts as whole, but has 2 Sn–Cl bonds stretched by over 18%, and so has gone part of the way to a reaction."]}, "runs_below": "They are those on the slab with its adsorbate, and any that ran out of memory. The references' had like inputs, and are left out with their warnings. The first steps were stopped after six on purpose, which the DFT code can call a failure.", "run_times": ["relaxations with a learned potential, and not DFT (86 atoms): 27 s on one shared H100.", "search for poses with the learned potential PET-MAD-S 1.6.0 and D3 (86 atoms): 1,337 s on 16 vCPUs (AMD EPYC).", "r²SCAN+rVV10 first steps from several poses in the DFT code, 5 runs (86 atoms): 458 to 3,980 s each on 8 vCPUs (AMD EPYC, Intel Xeon).", "r²SCAN+rVV10 relaxation, 3 runs (86 atoms): 222 to 1,588 s each on 8 vCPUs (AMD EPYC, Intel Xeon).", "r²SCAN+rVV10 forces at displaced structures, for vibrations, in the DFT code (86 atoms): 6,925 s on 8 vCPUs (AMD EPYC).", "r²SCAN+rVV10 single point, 2 runs (86 atoms): 815 to 1,493 s each on 8 vCPUs (Intel Xeon).", "rev-vdW-DF2 relaxation, 2 runs (86 atoms): 475 to 594 s each on 8 vCPUs (Intel Xeon).", "rev-vdW-DF2 single point, 2 runs (86 atoms): 132 to 145 s each on 8 vCPUs (Intel Xeon).", "vdW-DF2 relaxation, 2 runs (86 atoms): 916 to 1,508 s each on 8 vCPUs (AMD EPYC, Intel Xeon).", "vdW-DF2 single point, 2 runs (86 atoms): 88 to 91 s each on 8 vCPUs (AMD EPYC)."]}